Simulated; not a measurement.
{"step": "SiFI3* → SiI3* + F*", "face": "NbSi₂(10-12)", "about": "Part of a network of reactions for the thermal atomic layer deposition of NbSi2 on itself. The slab was cut from the crystal at rev-vdW-DF2's lattice (a = 4.810, c = 6.607 Å), and is 7.6 Å thick, with its lowest 52% of atoms held and Si outermost. In rev-vdW-DF2 it had the lowest surface energy, by only 1 to 3%, of 24 endings of 6 low-index faces that aren't polar, each in its smallest cell, at chemical potentials midway between those of the film's equilibria with its two neighbouring solids. In rev-vdW-DF2's tests of this slab with Cl, CO and an adatom, a finer k-mesh than the energies' moved an energy of adsorption by up to 0.006 eV (0.5%), a wider cell (where the site was the same) by 0.01 eV (1.0%), and more held layers by 0.03 eV (2.5%), where the percentages are of those energies' mean size.", "method": "Plane-wave PAW DFT in our DFT code. rev-vdW-DF2 made the structures and vibrations, from starts that learned potentials proposed, and r²SCAN+rVV10, optB88-vdW and RPBE are single points on those structures. optB88-vdW is close kin to rev-vdW-DF2, so their agreement shows little, and RPBE has no dispersion, so it binds large fragments too weakly. A star marks what is adsorbed. Each fragment is alone in its cell on a clean face, where a film that grows is crowded and rough. Energies are electronic, with no zero-point energy unless they say so. The slab is Nb27Si60, with its lowest 45 atoms held, in a cell of 1.53 nm² by 27.5 Å, with a dipole correction. Its k-mesh is 2×2 shifted for structures and 3×3 shifted for energies, which are extrapolated from a Gaussian smearing of 0.2 eV. Each energy had a search for lower electronic states. rev-vdW-DF2's also tested for a magnet, and the other methods have spin only where it found one. Wavenumbers are with the slab held still, so by the reduced mass the stretch of a bond to one of its atoms is too low, by up to about half where that atom is much the lighter. Reactants and products are each at their lowest found, and apart, from runs that aren't among those timed here. For a metal complex that any cycle doses, a whole silane, H2, O2, O3 and N2O, that is only among the forms in which it lands from the gas. Free molecules and solids were relaxed in rev-vdW-DF2 too, in cells and meshes of their own, and each method has one cutoff for them and the slab. Atoms count as bonded within 1.22 times the sum of their covalent radii plus 0.1 Å, and hollows of different stacking aren't told apart.", "search": "The learned potential PET-MAD began 36 scans and 80 guesses with the bonds half made, and refined the lowest. Another learned potential climbed from 32 copies of the lowest tops. DFT tried 4 of the lowest paths, and a lower one may exist. Moves between sites and conformers are taken to be faster than the step. One calculator jumped between all these structures, which is the likely cause of any warning on its trajectory's energy.", "known_errors": ["Against 15 barriers of small molecules on Ru, Rh, Ir and NiAl, derived from measurements (three are those of functionals that match molecular beams, one of them RPBE), the mean absolute error was 0.41 eV (46% of the mean size) in rev-vdW-DF2, 0.50 (55%) in r²SCAN+rVV10, 0.35 (39%) in optB88-vdW and 0.16 (18%) in RPBE. On average rev-vdW-DF2 put the 7 from the gas 0.56 eV (77%) too low, the 5 splittings on the surface 0.29 eV (31%) too low and the 3 recombinations 0.28 eV (22%) too high. In rev-vdW-DF2, 29 differences between them of over 0.2 eV (0.87 on average) were 58% off, and 86% had the right sign. So rev-vdW-DF2 missed our pass mark (0.2 eV and 25%, with differences under 50% off and 85% right in sign). RPBE met it. Trends between faces are barely tested. No measured case had a halogen, a precursor or a large ligand, or was on Mo or a silicide.", "A random 162 steps were searched again on PET-MAD alone, about three times as hard and from another seed. In rev-vdW-DF2 its top was over 0.1 eV lower (about 14% of a typical barrier) in 24, and that much higher in 11. Only 10 of the lower ones were converged saddles that lead to the products, and those were at most 0.5 eV lower.", "As a test of the program alone, VASP made r²SCAN+rVV10 single points on the same structures for 1099 steps of smaller fragments without spin. Its barriers differed from our DFT code's by a mean 0.004 eV (0.6% of their mean size), and by at most 0.03."], "outcome": "On the lowest proposed path DFT couldn't converge this step's saddle, so the barrier is only an estimate, which may be too high or too low. The top is no stationary point: DFT relaxed it with its reacting coordinates held where PET-MAD's path was highest, and with springs on any other bond within the adsorbate that was about to part. Its distances from the slab were held too, as a first relaxation slid away from that point or was otherwise unsound. ", "reaction_energy_eV": {"rev-vdW-DF2": -0.92, "r²SCAN+rVV10": -0.9, "optB88-vdW": -0.86, "RPBE": -0.69, "range": "0.23 eV, 27% of their mean size (0.06 eV without RPBE)", "signs": "agree"}, "in_rev-vdW-DF2": {"apart": {"SiFI3*": "I to 1 Nb", "F*": "F to 1 Nb and 1 Si", "SiI3*": "I to 1 Nb and 1 Si; Si to 1 Nb"}, "at_the_top": {"bonds_to_the_slab_Å": {"I5–Si(s)": [2.9], "I5–Nb(s)": [2.95]}, "own_bonds_Å": {"F1–Si2": 1.61, "Si2–I3": 2.48, "Si2–I4": 2.49, "Si2–I5": 2.64}, "bader_charge_e": -0.2, "bader_charges_e": {"F1": -0.85, "Si2": 1.68, "I3": -0.39, "I4": -0.39, "I5": -0.26}, "work_function_eV": {"clean": 4.98, "with_it": 4.98}, "d_band_centre_of_the_bonded_atoms_when_clean_eV": 0.61, "largest_move_of_a_slab_atom_Å": 0.15, "wavenumbers_cm-1": "13i 9i 24 26 30 49 63 67 88 123 166 179 337 371 829", "structure_Å": "F1 0.00 0.00 4.67; Si2 -0.20 -0.58 3.18; I3 -2.64 -0.95 2.93; I4 1.12 -2.70 3.12; I5 0.98 1.23 1.66; Nb(s) 1.24 0.25 -1.11; Si(s) 2.17 2.81 -0.45"}}, "notes": ["SiFI3* is taken as it lands from the gas, with no full bond from its Si to the slab. A form with one may be much lower, and may be the one in which it lands on another face.", "In RPBE the reactant lies above the free molecule at this structure, so that method's rates here mean little."], "run_times": ["a search for a fragment's poses with the learned potential PET-MAD (92 atoms): 660 s on 16 vCPUs (AMD EPYC).", "a search for a step's saddles with the learned potential PET-MAD (92 atoms): 2,965 s on 16 vCPUs (AMD EPYC).", "rev-vdW-DF2 search for a saddle and its ends in our DFT code, with the learned potential PET-MAD choosing the steps (92 atoms): 1,519 s on 16 vCPUs (AMD EPYC).", "rev-vdW-DF2 relaxation of a slab in our DFT code (87 atoms): 33 s on 16 vCPUs (AMD EPYC).", "rev-vdW-DF2 single point on a slab in our DFT code, with a search for lower electronic states, 3 runs (87 to 92 atoms): 26 to 355 s each on 16 vCPUs (AMD EPYC).", "r²SCAN+rVV10 single point on a slab in our DFT code, with a search for lower electronic states, 2 runs (87 to 92 atoms): 167 to 299 s each on 16 vCPUs (AMD EPYC, Intel Xeon).", "optB88-vdW single point on a slab in our DFT code, with a search for lower electronic states, 2 runs (87 to 92 atoms): 63 to 104 s each on 16 vCPUs (AMD EPYC, Intel Xeon).", "RPBE single point on a slab in our DFT code, with a search for lower electronic states, 2 runs (87 to 92 atoms): 48 to 49 s each on 16 vCPUs (AMD EPYC).", "searches for saddles and their ends with a learned potential, and not DFT (92 atoms): 21 s on one shared H100.", "rev-vdW-DF2 relaxation of a held top in our DFT code, with the learned potential PET-MAD choosing the steps (92 atoms): 312 s on 16 vCPUs (Intel Xeon).", "rev-vdW-DF2 force constants of an adsorbate by finite differences in our DFT code (92 atoms): 1,229 s on 16 vCPUs (Intel Xeon)."]}